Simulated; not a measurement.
{"formula": "Ti6CoAs2", "space_group": "P-62m", "property": "a calculation that gave no result", "of": {"calculation": "magnetocrystalline anisotropy", "settings": {"functional": "r2SCAN", "self-consistent": false}}, "method": {"name": "magnetocrystalline anisotropy, for the crystal as relaxed in r²SCAN", "program": "dft"}, "notes": ["The remaining notes are on the crystal's structure and ground state.", "r²SCAN puts the magnetic metals Cr, Fe and Co too low in energy beside many of their compounds, so one that has been made can seem unstable, most of all where that element is among its competing phases."], "caution": "The crystal's structure or ground state is in some doubt; see the notes after the results.", "structure": {"cell": {"a": 6.958, "c": 3.322}, "sites": [["Ti", "3f", 0.4089, 0, 0], ["Ti", "3g", 0.752, 0, 0.5], ["Co", "1a", 0, 0, 0], ["As", "2d", "1/3", "2/3", 0.5]], "relaxed_in": "r²SCAN", "starting_structure": "a calculated one, made by putting other elements into a structure from the Materials Project or the Crystallography Open Database and relaxing it with the learned potential PET-OMat"}, "ground_state": {"method": "r²SCAN", "program": "dft", "energy_above_hull_meV_per_atom": 13, "magnetic_order": "antiferromagnetic"}, "notes_on_the_results": {"notes": ["The anisotropy is not settled, since the spins' response to spin–orbit coupling could not be solved.", "The remaining notes are on the crystal's structure and ground state.", "DFT often gives a metal weak moments that the real one lacks, so this one's may not be real."]}, "run_times": {"this_calculation": ["r²SCAN single point with force-theorem magnetic anisotropy, stopped by an error (18 atoms, 147 k-points, spin-polarised): 2.1 min on 16 vCPUs (AMD EPYC)."]}}